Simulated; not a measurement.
{"formula": "Y2NiP", "space_group": "Amm2", "property": "Bader charges", "method": {"name": "r²SCAN, with Bader's analysis of the density", "program": "our DFT code", "known_error": "In our tests on over 100 crystals, our DFT code's and VASP's mean charges of an element differed by 0.01 e in the median, and by about 0.3 e at most, in perchlorates, where our DFT code's match a calculation with all the electrons."}, "notes": ["A Bader charge is not an oxidation state: in a salt it's usually smaller, and in an alloy it also counts how the atoms share the space.", "Our own script averages the atoms' charges, and gives any maximum of the density on a bond between two like atoms of a non-metal or metalloid to those atoms.", "Electrons between the atoms, as in an electride, count as an atom's unless the density has a maximum there."], "caution": "The crystal's structure or ground state is in some doubt; see the notes after the results.", "structure": {"cell": {"a": 3.977, "b": 3.908, "c": 10.457}, "sites": [["Y", "2a", 0, 0, 0], ["Y", "2b", 0.5, 0, 0.2785], ["Ni", "2a", 0, 0, 0.7095], ["P", "2b", 0.5, 0, 0.5694]], "relaxed_in": "r²SCAN", "starting_structure": "a calculated one from the Alexandria database"}, "values": {"mean_charges_e": {"Y": 1.6, "Ni": -1.4, "P": -1.8}, "mean_basin_volumes_Å3": {"Y": 16.2, "Ni": 23.2, "P": 25.6}}, "ground_state": {"method": "r²SCAN", "program": "our DFT code", "energy_above_hull_meV_per_atom": 67, "magnetic_order": "ferromagnetic", "kind_of_order_is_decided_in_this_method": false}, "notes_on_the_results": {"notes": ["The remaining notes are on the crystal's structure and ground state.", "DFT often gives a metal weak moments that the real one lacks, so this one's may not be real."]}, "run_times": {"this_property": ["Our DFT code, r²SCAN single point with Bader charges (4 atoms, 2,646 k-points, spin-polarised): 84 s on 16 vCPUs (Intel Xeon)."]}}